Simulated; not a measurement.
{"material": "amorphous SiO₂/largely crystalline HfO₂ with an oxide layer of 75% Pr and 25% Sr", "family": "dipole layers between amorphous silica and largely crystalline hafnia", "design": {"dopant": "Sr", "codopant": "Pr", "share": 75}, "added_cations_1e14_per_cm2": {"Pr": 5.44, "Sr": 1.81}, "method": "Learned potentials made this structure. NEP89 quenched the two films, and PET-MAD relaxed them, and then, with every mass set to 25 u, melted the middle of the stack at 5000 K, held it at 3200 K for 4.5 ps, cooled it to 1400 K in 9 ps and then to 100 K, and relaxed it. r²SCAN in our DFT code at 500 eV (PAW, Γ point, dipole correction) then relaxed it for up to 12 steps, towards 0.12 eV/Å. Atoms tagged 0 stayed where the potentials put them, and those tagged 2 moved as one body. The undoped stacks' and crystalline oxides' values were calculated beforehand in our DFT code, with the same PAW files. A threshold shift is the vacuum step of a blank, which is the same stack with a layer of HfO₂, less this stack's. The learned potential is poor for open 4f shells, so it melted La in place of Pr, and only the DFT relaxation tells the two apart. There Pr is trivalent, with its 4f electrons held in the core, so their levels are left out of the gap.", "check_against_measurements": "This method missed its check: for six elements, differences between mean shifts were 0.32 V off, where 0.25 was allowed and predicting no change gives 0.44. That supports a large change's direction, and not its size. The other quantities are unchecked. No measured shift was compared for Pr. Measured with Sr alone, in other stacks: the most negative of five caps of unknown dose (Kirsch et al., Applied Physics Letters, 2008), whose shifts were 0.25 to 0.6 V in size (Sivasubramani et al., VLSI Symposium 2007).", "limits": "There is no silicon channel, gate metal or fixed charge, and the layer was put at the interface by hand. The potentials have no explicit long-range electrostatics. PET-MAD's energies favour large dipoles more than r²SCAN's do, so it probably exaggerates differences between layers. The slab's free faces can set its gap. The melt's height is fixed by an assumed volume for each oxide, which the added thickness mostly repeats.", "note": "This is one small glass. Its step scatters from glass to glass by 0.6 to 1.2 V, depending on the layer, so only the mean of many is a prediction. A state's shares are as our DFT code divides it among the atoms, and another division would give other shares.", "caution": "Some of these results are doubtful; see the notes after them.", "zero_of_the_shifts": "The blank only adds HfO₂ to HfO₂, which should shift nothing, yet its vacuum step lies 0.26 ± 0.05 V from that of the stack with no layer, for an unknown cause. So the zero of these shifts is unsure by about that much, and those from the blank were mostly more negative than the measured ones.", "threshold_shift_of_all_cells_V": {"mean": -0.801, "standard_error": 0.067, "cells": 128, "mean_from_the_stack_with_no_layer": -0.536}, "r2SCAN": {"vacuum_step_hafnia_less_silica_eV": -0.343, "slab_gap_eV": 4.099, "highest_filled_state_shares": {"Si": 0.03, "O": 0.95, "Hf": 0.01, "Sr": 0.0, "Pr": 0.01}, "lowest_empty_state_shares": {"Si": 0.0, "O": 0.46, "Hf": 0.53, "Sr": 0.0, "Pr": 0.01}, "threshold_shift_V": -0.619, "largest_force_left_eV_per_angstrom": 0.103, "dopants": {"Pr": {"effective_coordination_number": 5.69, "oxygen_bond_angstrom": 2.424, "share_of_its_oxygens_on_Si": 0.42, "share_of_its_oxygens_on_Hf": 0.62}, "Sr": {"effective_coordination_number": 6.05, "oxygen_bond_angstrom": 2.556, "share_of_its_oxygens_on_Si": 0.58, "share_of_its_oxygens_on_Hf": 0.58}}, "Si_O_Si_bridges": 42, "oxygens_on_one_Si": 12, "O_O_bonds": 0}, "structure_from_the_learned_potentials": {"cell_angstrom": [10.5, 10.5, 29.0], "elements": "Si O Si O O Si Si O Si O O O O Si O Si O O O O Si O Si O O Si Si Si O O O O Si O O Si O O O Si O O O Si O Si O O O O O O O Si Si O O O O O O O Si Si Si O Si O O Si O O Hf Hf Hf Hf Hf O O O Hf Hf O Hf Hf O O O O O O Hf O O O O O O Hf Hf O Hf O O O O O O Hf O O O Hf O Hf O Hf Hf O O O O O Hf O Hf O O O O O Hf Hf O Hf Hf O O O O O O O O O O Sr O Pr O Pr O O Pr Pr Sr O O Pr O O O Pr", "tags": "1111001010010000000001011110000101010010101000101011001100011111111100112221222221112211211212121111121211121212221211212212121212211221211121221111111111111111111", "positions_angstrom": [[7.038, 4.754, 9.019], [3.488, 4.19, 11.543], [0.692, 1.977, 11.634], [8.386, 9.836, 12.703], [0.617, 8.298, 5.667], [5.634, 7.336, 8.348], [5.135, 4.439, 11.446], [6.863, 6.361, 8.797], [8.576, 9.711, 14.362], [8.092, 10.269, 7.743], [0.619, 5.64, 5.803], [5.052, 8.04, 9.664], [3.835, 1.949, 5.177], [0.667, 4.243, 6.633], [4.625, 6.351, 7.522], [8.202, 0.136, 6.149], [4.425, 3.103, 7.418], [7.179, 9.641, 5.337], [0.771, 4.534, 8.231], [8.822, 2.155, 8.378], [4.677, 1.736, 8.257], [5.778, 4.237, 9.911], [8.435, 2.931, 7.011], [2.72, 8.946, 9.11], [9.244, 5.017, 12.282], [3.167, 5.936, 11.48], [3.615, 1.169, 11.122], [1.352, 7.004, 6.263], [7.817, 1.752, 6.026], [5.42, 7.312, 5.175], [9.778, 3.491, 6.311], [0.224, 8.441, 10.071], [3.579, 0.453, 5.82], [5.934, 3.719, 12.604], [2.006, 3.444, 6.2], [3.738, 8.66, 10.339], [9.753, 10.49, 5.669], [1.272, 7.04, 7.896], [3.116, 7.755, 11.52], [5.799, 8.831, 5.742], [4.022, 10.059, 11.106], [2.869, 7.014, 5.714], [2.037, 1.382, 11.007], [7.788, 0.97, 8.792], [6.238, 1.427, 8.581], [0.658, 9.84, 6.165], [8.344, 4.417, 9.878], [2.009, 0.063, 5.61], [10.463, 5.822, 10.207], [0.725, 9.852, 7.774], [7.93, 0.531, 10.347], [7.95, 8.298, 14.834], [3.978, 0.544, 7.398], [3.627, 3.347, 6.023], [1.524, 5.997, 14.187], [0.052, 3.194, 10.745], [5.976, 8.555, 7.335], [4.214, 4.76, 5.424], [7.401, 4.099, 7.534], [0.003, 6.519, 14.247], [2.558, 7.067, 14.902], [4.107, 1.844, 9.751], [9.622, 4.513, 10.823], [1.171, 5.797, 9.142], [8.718, 0.679, 11.773], [4.843, 6.068, 11.652], [1.147, 8.783, 8.896], [10.285, 0.639, 11.464], [4.566, 9.791, 5.259], [4.319, 6.324, 5.919], [0.841, 2.488, 13.146], [2.557, 5.92, 9.895], [6.832, 4.399, 22.293], [9.419, 2.646, 23.391], [4.169, 9.648, 23.384], [4.158, 0.581, 16.955], [9.421, 9.645, 23.389], [8.272, 0.899, 23.817], [5.423, 6.147, 21.808], [2.701, 6.148, 22.004], [1.585, 4.399, 22.295], [4.799, 5.991, 19.82], [6.12, 10.437, 17.529], [9.339, 3.599, 20.234], [9.418, 6.144, 23.391], [5.463, 4.401, 23.768], [8.11, 5.78, 16.854], [1.116, 4.402, 20.164], [0.212, 7.901, 23.757], [5.524, 6.904, 15.962], [6.674, 1.035, 20.127], [1.585, 7.899, 22.288], [7.818, 0.356, 15.214], [8.271, 4.399, 23.819], [0.646, 9.808, 17.501], [0.212, 4.394, 23.765], [7.362, 3.492, 15.354], [9.708, 2.52, 18.774], [6.239, 8.753, 15.985], [0.815, 0.468, 15.879], [4.129, 4.152, 19.779], [6.834, 7.894, 22.289], [9.416, 5.329, 19.314], [2.698, 2.651, 22.007], [6.098, 5.778, 18.417], [1.355, 0.739, 20.11], [4.142, 1.553, 12.583], [0.174, 2.641, 21.809], [5.614, 2.72, 19.596], [7.953, 6.145, 21.997], [6.782, 7.804, 20.118], [5.42, 2.657, 21.808], [6.836, 0.899, 22.29], [2.698, 9.649, 21.996], [3.482, 6.696, 16.753], [5.461, 0.9, 23.756], [0.249, 9.62, 19.484], [7.022, 9.677, 19.249], [8.272, 7.891, 23.817], [10.106, 2.018, 15.843], [7.948, 2.65, 22.003], [3.022, 7.902, 23.814], [8.857, 10.268, 19.201], [4.169, 2.65, 23.394], [1.433, 8.026, 20.183], [1.583, 0.898, 22.29], [9.778, 7.706, 18.874], [3.022, 0.897, 23.815], [3.628, 7.037, 18.761], [0.171, 9.65, 21.804], [5.463, 7.899, 23.76], [7.959, 6.614, 18.668], [6.284, 4.836, 16.526], [3.021, 4.402, 23.825], [4.17, 6.149, 23.393], [0.764, 6.332, 19.328], [5.421, 9.644, 21.801], [7.49, 8.357, 17.658], [2.318, 0.326, 14.567], [7.195, 4.109, 20.247], [0.178, 6.144, 21.81], [4.029, 9.064, 16.46], [0.212, 0.894, 23.763], [7.945, 9.646, 22.007], [4.175, 4.852, 16.51], [2.314, 1.555, 16.855], [9.839, 7.475, 12.092], [1.462, 6.333, 17.485], [8.124, 1.766, 17.111], [6.397, 3.189, 17.819], [2.064, 2.579, 18.964], [10.162, 9.667, 14.719], [4.184, 1.515, 18.775], [2.922, 2.762, 14.355], [3.538, 9.119, 13.754], [9.98, 7.64, 16.311], [1.512, 4.527, 14.847], [5.559, 9.678, 14.296], [9.566, 3.812, 14.251], [8.377, 1.976, 12.644], [1.943, 5.924, 12.602], [4.773, 1.789, 15.568], [6.284, 1.737, 13.745]]}, "structure_after_r2SCAN": {"cell_angstrom": [10.5, 10.5, 29.0], "elements": "Si O Si O O Si Si O Si O O O O Si O Si O O O O Si O Si O O Si Si Si O O O O Si O O Si O O O Si O O O Si O Si O O O O O O O Si Si O O O O O O O Si Si Si O Si O O Si O O Hf Hf Hf Hf Hf O O O Hf Hf O Hf Hf O O O O O O Hf O O O O O O Hf Hf O Hf O O O O O O Hf O O O Hf O Hf O Hf Hf O O O O O Hf O Hf O O O O O Hf Hf O Hf Hf O O O O O O O O O O Sr O Pr O Pr O O Pr Pr Sr O O Pr O O O Pr", "tags": "1111001010010000000001011110000101010010101000101011001100011111111100112221222221112211211212121111121211121212221211212212121212211221211121221111111111111111111", "positions_angstrom": [[7.076, 4.754, 9.027], [3.535, 4.204, 11.549], [0.729, 2.035, 11.665], [8.415, 9.902, 12.607], [0.617, 8.298, 5.667], [5.634, 7.336, 8.348], [5.18, 4.473, 11.481], [6.863, 6.361, 8.797], [8.654, 9.755, 14.241], [8.092, 10.269, 7.743], [0.619, 5.64, 5.803], [5.057, 8.07, 9.648], [3.835, 1.949, 5.177], [0.667, 4.243, 6.633], [4.625, 6.351, 7.522], [8.202, 0.136, 6.149], [4.425, 3.103, 7.418], [7.179, 9.641, 5.337], [0.771, 4.534, 8.231], [8.822, 2.155, 8.378], [4.677, 1.736, 8.257], [5.87, 4.205, 9.973], [8.435, 2.931, 7.011], [2.7, 8.948, 9.108], [9.198, 5.027, 12.241], [3.204, 5.949, 11.426], [3.663, 1.205, 11.113], [1.352, 7.004, 6.263], [7.817, 1.752, 6.026], [5.42, 7.312, 5.175], [9.778, 3.491, 6.311], [0.186, 8.452, 10.066], [3.579, 0.453, 5.82], [5.912, 3.849, 12.733], [2.006, 3.444, 6.2], [3.737, 8.682, 10.319], [9.753, 10.49, 5.669], [1.272, 7.04, 7.896], [3.133, 7.772, 11.501], [5.799, 8.831, 5.742], [4.019, 10.084, 11.077], [2.869, 7.014, 5.714], [2.095, 1.439, 11.096], [7.788, 0.97, 8.792], [6.238, 1.427, 8.581], [0.658, 9.84, 6.165], [8.436, 4.448, 9.8], [2.009, 0.063, 5.61], [10.514, 5.85, 10.22], [0.725, 9.852, 7.774], [7.94, 0.527, 10.324], [8.058, 8.315, 14.648], [3.978, 0.544, 7.398], [3.627, 3.347, 6.023], [1.545, 6.069, 14.07], [0.128, 3.244, 10.741], [5.976, 8.555, 7.335], [4.214, 4.76, 5.424], [7.401, 4.099, 7.534], [0.014, 6.552, 14.114], [2.551, 7.205, 14.718], [4.087, 1.873, 9.723], [9.665, 4.535, 10.813], [1.196, 5.793, 9.138], [8.772, 0.74, 11.707], [4.876, 6.1, 11.576], [1.126, 8.785, 8.903], [10.338, 0.697, 11.406], [4.566, 9.791, 5.259], [4.319, 6.324, 5.919], [0.86, 2.551, 13.175], [2.61, 5.916, 9.842], [6.843, 4.501, 22.036], [9.43, 2.748, 23.135], [4.18, 9.75, 23.128], [4.149, 0.678, 16.749], [9.432, 9.747, 23.132], [8.283, 1.001, 23.56], [5.434, 6.248, 21.552], [2.712, 6.25, 21.747], [1.596, 4.501, 22.039], [4.92, 6.126, 19.539], [6.1, 10.5, 17.334], [9.373, 3.723, 20.012], [9.429, 6.246, 23.134], [5.474, 4.503, 23.511], [8.192, 5.842, 16.554], [1.124, 4.501, 19.925], [0.224, 8.002, 23.501], [5.587, 7.008, 15.72], [6.71, 1.132, 19.867], [1.596, 8.001, 22.031], [7.864, 0.332, 15.147], [8.282, 4.501, 23.563], [0.732, 9.948, 17.277], [0.223, 4.496, 23.509], [7.462, 3.469, 15.195], [9.733, 2.607, 18.596], [6.301, 8.864, 15.76], [0.867, 0.636, 15.672], [4.174, 4.297, 19.49], [6.845, 7.995, 22.033], [9.441, 5.425, 19.041], [2.709, 2.752, 21.751], [6.168, 5.829, 18.103], [1.38, 0.841, 19.871], [4.308, 1.62, 12.501], [0.185, 2.743, 21.553], [5.627, 2.825, 19.352], [7.964, 6.246, 21.741], [6.771, 7.847, 19.848], [5.43, 2.758, 21.552], [6.846, 1.0, 22.033], [2.709, 9.751, 21.74], [3.592, 6.777, 16.491], [5.472, 1.002, 23.5], [0.278, 9.725, 19.241], [7.036, 9.748, 19.02], [8.283, 7.993, 23.56], [10.085, 2.1, 15.733], [7.959, 2.752, 21.746], [3.033, 8.004, 23.558], [8.871, 10.364, 18.905], [4.18, 2.752, 23.137], [1.476, 8.133, 19.931], [1.594, 1.0, 22.033], [9.823, 7.812, 18.626], [3.033, 0.999, 23.559], [3.806, 7.201, 18.457], [0.182, 9.752, 21.547], [5.474, 8.001, 23.504], [8.001, 6.692, 18.354], [6.353, 4.865, 16.252], [3.032, 4.504, 23.568], [4.181, 6.251, 23.137], [0.784, 6.434, 19.11], [5.432, 9.746, 21.544], [7.547, 8.457, 17.418], [2.435, 0.478, 14.429], [7.2, 4.236, 20.002], [0.189, 6.246, 21.554], [4.078, 9.145, 16.166], [0.223, 0.995, 23.507], [7.956, 9.748, 21.751], [4.25, 4.914, 16.126], [2.338, 1.767, 16.636], [9.642, 7.492, 12.047], [1.566, 6.41, 17.316], [8.151, 1.792, 17.007], [6.432, 3.27, 17.592], [2.122, 2.696, 18.77], [10.25, 9.768, 14.536], [4.204, 1.616, 18.561], [3.069, 2.939, 14.211], [3.586, 9.216, 13.645], [10.108, 7.776, 16.132], [1.571, 4.639, 14.804], [5.681, 9.778, 14.058], [9.638, 3.953, 14.274], [8.431, 2.05, 12.545], [1.966, 5.9, 12.507], [4.843, 1.895, 15.443], [6.388, 1.75, 13.677]]}, "notes_on_the_results": {"known_limit": "Where our DFT code holds a lanthanide's 4f shell in the core, it uses pslibrary's PAW files with an added f projector. That projector was set by agreement with VASP, so a repeat in VASP isn't wholly independent. "}, "run_times": ["melt and quench of 2 cells with the learned potential PET-MAD, 64 runs (163 atoms): 2,326 to 5,967 s each on 4 vCPUs (AMD EPYC, Intel Xeon).", "r²SCAN relaxation in our DFT code, 128 runs (163 atoms): 181 to 1,067 s each on 16 vCPUs (AMD EPYC, Intel Xeon).", "HSE06 single point in our DFT code, 4 runs (163 atoms): 485 to 1,467 s each on 16 vCPUs (AMD EPYC, Intel Xeon)."]}